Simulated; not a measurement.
{"formula": "Ba2MnTiO6", "space_group": "R-3m", "property": "electric field gradients and quadrupole couplings", "method": {"name": "r²SCAN+U (U = 1.7 eV on Mn and 1.4 eV on Ti)", "program": "dft", "known_error": "In our tests on 74 crystals, none a known magnet or with a U, 83 quadrupole couplings lay typically 10% from the measured ones, but small ones can be far off, and in four salts with nearly degenerate d orbitals Fe's Mössbauer splittings were mostly 1.6 to 3 times too large."}, "notes": ["The gradients are for atoms at rest. Vzz is the tensor's principal value of largest size. A coupling is the size of eQVzz/h, for the isotope's tabulated quadrupole moment Q (Stone, IAEA, INDC(NDS)-0833, 2021). A site's number counts its element's sites in the structure's order.", "The gradients are those of the magnetic state, whose order, uneven filling of the orbitals or slight distortion can give a site a gradient or an asymmetry that the structure's symmetry forbids. Where it makes a site's atoms differ, the largest is given. An NQR line leaves out the hyperfine field of that order, which would split it.", "The remaining notes are on the crystal's structure and ground state.", "In our tests on oxides, the gap in r²SCAN with a U missed measured ones by 0.5 eV on average, and was about as often too wide as too narrow.", "r²SCAN+U can choose the wrong magnetic order, or give one to a crystal that really has none."], "caution": "Some of these results are doubtful; see the notes after them.", "values": {"sites": {"Ba1": {"Vzz_1e21_V_per_m2": 4.96, "asymmetry": 0.0, "isotope": "137Ba", "quadrupole_coupling_size_MHz": 28.3, "highest_NQR_line_MHz": 14.2}, "Ba2": {"Vzz_1e21_V_per_m2": 2.54, "asymmetry": 0.01, "isotope": "137Ba", "quadrupole_coupling_size_MHz": 14.5, "highest_NQR_line_MHz": 7.24}, "Mn1": {"Vzz_1e21_V_per_m2": 0.47, "asymmetry": 0.04, "Vzz_axis": "along c", "isotope": "55Mn", "quadrupole_coupling_size_MHz": 3.72, "highest_NQR_line_MHz": 1.12}, "Mn2": {"Vzz_1e21_V_per_m2": -2.04, "asymmetry": 0.02, "Vzz_axis": "along c", "isotope": "55Mn", "quadrupole_coupling_size_MHz": 16.3, "highest_NQR_line_MHz": 4.89}, "Ti": {"Vzz_1e21_V_per_m2": -0.43, "asymmetry": 0.0, "isotope": "49Ti", "quadrupole_coupling_size_MHz": 2.54, "highest_NQR_line_MHz": 0.545}, "O1": {"Vzz_1e21_V_per_m2": 5.21, "asymmetry": 0.95, "isotope": "17O", "quadrupole_coupling_size_MHz": 3.22, "highest_NQR_line_MHz": 0.859}, "O2": {"Vzz_1e21_V_per_m2": 7.21, "asymmetry": 0.02, "isotope": "17O", "quadrupole_coupling_size_MHz": 4.47, "highest_NQR_line_MHz": 1.34}}}, "structure": {"cell": {"a": 5.694, "c": 27.866}, "sites": [["Ba", "6c", 0, 0, 0.1296], ["Ba", "6c", 0, 0, 0.2849], ["Mn", "3a", 0, 0, 0], ["Mn", "3b", 0, 0, 0.5], ["Ti", "6c", 0, 0, 0.4069], ["O", "18h", 0.1484, 0.8516, 0.4566], ["O", "18h", 0.1629, 0.8371, 0.039]], "relaxed_in": "r²SCAN+U (U = 1.7 eV on Mn and 1.4 eV on Ti)", "starting_structure": "a calculated one from the Materials Project"}, "ground_state": {"method": "r²SCAN+U", "program": "dft", "energy_above_hull_meV_per_atom": 26, "magnetic_order": "antiferromagnetic"}, "notes_on_the_results": {"notes": ["By Löwdin's projections, Mn1's d orbitals hold 4.94 electrons, and dxy + dx²−y² − (dxz + dyz)/2 − dz² is −0.01, with z along the axis of Vzz; Mn2's d orbitals hold 5.04 electrons, and dxy + dx²−y² − (dxz + dyz)/2 − dz² is +0.01, with z along the axis of Vzz. These counts move charge from anions to cations, so they compare only between sites with like neighbours, and to about 0.03 electron. A positive imbalance makes Vzz more positive, but uneven p orbitals, which aren't counted, often outweigh it.", "Where the asymmetry is near 1, Vzz's sign and axis say little.", "The remaining notes are on the crystal's structure and ground state.", "The crystal lies 26 meV per atom above another structure of this formula, one from our own calculations in space group R3m."]}, "run_times": {"this_property": ["r²SCAN+U single point with electric field gradients (40 atoms, 100 k-points, spin-polarised): 90 s on 16 vCPUs (AMD EPYC).", "r²SCAN+U single point (40 atoms, 100 k-points, spin-polarised): 1.9 min on 16 vCPUs (AMD EPYC).", "Together these used 55 vCPU-minutes."]}}